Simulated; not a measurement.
{"subject": "A step of wet etching: the Si–Si bond of Si(NH₂)₃–SiH₃, attacked in water by water, with 3 further water molecules", "context": "The cluster is a free molecule that stands for one site of silicon-rich nitride, with no lattice to hold it. The etchant is met in rinses and every aqueous bath. Clusters and etchants are crossed systematically, so this needn't be a workable etch, and one step's rate isn't a film's etch rate.", "cluster_smiles": "N[Si:1](N)(N)[SiH3:2]", "etchant_smiles": "[OH2:3]", "numbered_atoms": "1 is the centre, 2 leaves it, and 3 or an atom like it attacks. Protons on N, O, S and halogens are free to move, so the names are of the starting forms.", "total_charge": 0, "method": {"search": "A learned potential (OrbMol-v2), with a correction for the solvent that we fitted to DFT, searched at random for the complexes, intermediates and saddles, with protons passing directly or by way of the other molecules. It kept only paths on which the named etchant breaks the named bond, though a water may bind the centre too, and which leave the cluster's other bonds whole. So an attack by another of the molecules, on another bond or on a capping group may be faster. Most of that search ran on a quicker network that we taught to copy the potential, which then refined the lowest. All structures are closed shells, so no path by way of radicals, or of the solid's own electrons and holes, was searched.", "structures_and_vibrations": "B3LYP-D4 in PySCF, in a C-PCM continuum of water with SMD's radii (but at least 2 Å for metals), then converged the lowest candidates, followed each saddle downhill to both its ends by relaxations in short steps, and gave the vibrations, by differences of its forces. Its basis is def2-SVP on H to F, and def2-TZVP on heavier atoms without the main groups' f functions, with diffuse functions on N, chalcogens and halogens. Every structure, vibration and energy here is from DFT or beyond. ", "energies": "Final energies are single points by PySCF, in the def2-TZVPD basis with density fitting, in SMD's continuum of water at 25 °C, with SMD18's radii for Br and I and at least 2 Å for each metal. Elements past Kr have def2's scalar-relativistic core potentials, and there is no other relativity, no spin–orbit coupling and no counterpoise correction. The second continuum is C-PCM, with 1.2 times the van der Waals radii (1.32 Å for H, and at least 2.4 Å for metals) and no surface tensions. The values in a vacuum are on the same structures. There most ions with two or more negative charges don't bind their last electrons, which only the basis holds in. CCSD(T) is a composite estimate of its basis limit in a vacuum, with ωB97M-V's solvation energy added: Hartree–Fock in quadruple zeta, MP2's correlation extrapolated from triple and quadruple zeta (both by PySCF), and Psi4's DLPNO-CCSD(T) less its local MP2 in triple zeta, with its normal cut-offs, but for a tight one on pairs and looser ones on triples. The bases are jun-cc-pV(n+d)Z for H, B to F and Al to Cl, cc-pwCVnZ for the d block, and aug-cc-pwCVnZ less its highest diffuse shell for the heavier p block, with core potentials from Cu on. The d block's outer cores and the heavier p block's d shells are correlated, and other cores are frozen. On 14 small reactions of ours, the local approximation was 0.014 eV (0.6% of their mean size) from canonical CCSD(T) on average, and at most 0.04 eV (3%), and bound every complex a little too weakly.", "charges_and_bond_orders": "Charges, Wiberg's bond orders (both in intrinsic atomic orbitals) and frontier levels are ωB97M-V's in SMD. Atoms are numbered by their lines in that point's own structure, and angles are in degrees.", "free_energies": "A free energy adds to each method's energy the zero-point and thermal terms of a rigid rotor and harmonic oscillator, with Grimme's free-rotor entropy for soft modes, at 1 mol/L. Each state is the lowest arrangement that was found for it, with no symmetry number or entropy of conformers, so values are for one bond. Changes of conformer and of hydrogen bonds, the moves of protons away from an intermediate's centre or within the reactants' and products' complexes, and a metal's uptake of water are all taken to be fast.", "barriers_and_rates": "The barrier is the largest rise in free energy along the path, from the separate reactants, their complex, or any intermediate that is reached before that rise's top. B3LYP-D4, with estimated thermal terms, judges which minima off the path are so reached. But where such a minimum seemed deep enough to raise the barrier, and its way in lay within about 30 kJ/mol of that top, ωB97M-V at 25 °C settles it for all methods. Every method's barrier is along the path that is lowest by ωB97M-V, which needn't be its own lowest. Rates are Eyring's, with no tunnelling or recrossing. The continuum is that of pure water at 25 °C at every temperature, which is a rough stand-in for a hot or concentrated bath, and its own entropy is counted in the energy. Bringing molecules together costs a gas's entropy here, so a barrier from the separate reactants probably grows too fast with temperature, by roughly 15 kJ/mol in 100 K, and these rates give no reliable activation energy."}, "known_errors": "These calculations missed their check against measurements, in every method. On 31 measured rates of molecules in water, ωB97M-V's barriers are 13 kJ/mol (17%) off on average, which is over a hundredfold in rate. It orders 49 of 53 clearly different pairs of molecules' rates rightly, but its differences are about as far off as the measured ones are large. Against 19 etch rates of Si, Ge and their compounds, each taken as one site's barrier, it's 27 kJ/mol (30%) off, and orders only 16 of 21 clear pairs rightly, so it doesn't predict selectivities. Its 22 activation energies are 30 kJ/mol (51%) too low on average. No molecule tested an oxidation, fluoride's attack on Si, or any bond of Si or Ge but Si–O, and nothing tested HfO₂, ZrO₂, a low-k film or any III–V compound but AlN. For Si–Si and Si–H bonds, ωB97M-V's barriers are 4 kJ/mol (5%) off on average against five etch rates of silicon, in baths with no oxidant. In our own tests, three new searches in place of the one, with an earlier and less thorough way of following them up, moved 102 barriers by 4 kJ/mol (6%) on average, 13 of them by over 10, and by at most 26. Converging and vibrating the structures again in a triple-zeta basis on every atom moved 21 smaller cases' barriers by 1.2 kJ/mol (1.4%) on average, and by at most 4. The forces leave out the grid's response. Adding it, on a finer grid, moved 34 structures' free energies by 0.3 kJ/mol on average (0.4% of a typical barrier), and by at most 3.", "separate_reactants": {"about": "The zero of every level is the cluster alone at 1 mol/L, and the etchant together with its waters at 13.8 mol/L, which is pure water's 55.3 shared among such clusters, each in the continuum.", "cluster": {"centre": "Si2", "centre's_charge": 1.4, "centre's_neighbours": [{"atoms": "Si2–Si5", "group": "SiH₃, which leaves", "length_ang": 2.356, "bond_order": 0.89, "charge": 0.28}, {"atoms": "Si2–N1", "group": "NH₂", "length_ang": 1.723, "bond_order": 0.83, "charge": -1.05, "hydrogen_bonds_accepted": 0, "angle_from_the_leaving_atom": 105}, {"atoms": "Si2–N3", "group": "NH₂", "length_ang": 1.723, "bond_order": 0.83, "charge": -1.05, "hydrogen_bonds_accepted": 0, "angle_from_the_leaving_atom": 107}, {"atoms": "Si2–N4", "group": "NH₂", "length_ang": 1.727, "bond_order": 0.79, "charge": -1.05, "hydrogen_bonds_accepted": 0, "angle_from_the_leaving_atom": 116}], "highest_filled_eV": -9.046, "lowest_empty_eV": 1.002, "imaginary_modes_counted_as_real_per_cm": ["25i"]}, "etchant_with_its_waters": {"molecules": "4 H₂O", "highest_filled_eV": -11.552}}, "mechanism": "associative: the centre takes a new group, and the bond breaks afterwards", "lowest_path_found": [{"point": "the reactants' complex", "molecules": "Si₂H₉N₃ + 4 H₂O", "free_energy_at_25_C_kJ_per_mol": {"ωB97M-V": 14.6, "PBE0-D3(BJ)": 3.9, "r²SCAN-D4": 5.5, "LC-ωPBE-D3(BJ)": 10.4, "CCSD(T)": 14.8, "ωB97M-V in C-PCM": 23.7}, "energy_without_thermal_terms_by_ωB97M-V_kJ_per_mol": -40.8, "centre": "Si2", "centre's_charge": 1.39, "centre's_neighbours": [{"atoms": "Si2–Si5", "group": "SiH₃, which leaves", "length_ang": 2.353, "bond_order": 0.9, "charge": 0.31}, {"atoms": "Si2–N1", "group": "NH₂", "length_ang": 1.738, "bond_order": 0.79, "charge": -1.0, "hydrogen_bonds_accepted": 1, "angle_from_the_leaving_atom": 114}, {"atoms": "Si2–N3", "group": "NH₂", "length_ang": 1.744, "bond_order": 0.77, "charge": -1.01, "hydrogen_bonds_accepted": 1, "angle_from_the_leaving_atom": 113}, {"atoms": "Si2–N4", "group": "NH₂", "length_ang": 1.731, "bond_order": 0.82, "charge": -1.0, "hydrogen_bonds_accepted": 1, "angle_from_the_leaving_atom": 107}]}, {"point": "saddle 1", "what": "Between the two ends of its descents, Si2–O8 forms and H12 moves from O8 to N3.", "unstable_mode_per_cm": "96i", "that_mode_mostly_changes": ["Si2–O8", "O8–H12"], "free_energy_at_25_C_kJ_per_mol": {"ωB97M-V": 73.0, "PBE0-D3(BJ)": 70.2, "r²SCAN-D4": 63.9, "LC-ωPBE-D3(BJ)": 69.9, "CCSD(T)": 81.9, "ωB97M-V in C-PCM": 79.7}, "energy_without_thermal_terms_by_ωB97M-V_kJ_per_mol": 20.4, "centre": "Si2", "centre's_charge": 1.35, "centre's_neighbours": [{"atoms": "Si2–Si5", "group": "SiH₃, which leaves", "length_ang": 2.332, "bond_order": 0.93, "charge": 0.35}, {"atoms": "Si2–N1", "group": "NH₂", "length_ang": 1.705, "bond_order": 0.87, "charge": -1.03, "hydrogen_bonds_accepted": 0, "angle_from_the_leaving_atom": 125}, {"atoms": "Si2–N3", "group": "NH₃", "length_ang": 1.87, "bond_order": 0.53, "charge": -0.78, "hydrogen_bonds_accepted": 0, "angle_from_the_leaving_atom": 108}, {"atoms": "Si2–N4", "group": "NH₂", "length_ang": 1.721, "bond_order": 0.85, "charge": -1.04, "hydrogen_bonds_accepted": 0, "angle_from_the_leaving_atom": 107}, {"atoms": "Si2–O8", "group": "OH", "length_ang": 2.623, "bond_order": 0.12, "charge": -0.93, "hydrogen_bonds_accepted": 2, "angle_from_the_leaving_atom": 73}], "other_changing_bonds": [{"atoms": "O8–H12", "length_ang": 2.266, "bond_order": 0}]}, {"point": "intermediate 1", "what": "an adduct", "molecules": "Si₂H₁₁N₃O + 3 H₂O", "free_energy_at_25_C_kJ_per_mol": {"ωB97M-V": -5.6, "PBE0-D3(BJ)": -9.9, "r²SCAN-D4": -14.9, "LC-ωPBE-D3(BJ)": -8.0, "CCSD(T)": -3.0, "ωB97M-V in C-PCM": 3.1}, "energy_without_thermal_terms_by_ωB97M-V_kJ_per_mol": -76.4, "centre": "Si2", "centre's_charge": 1.4, "centre's_neighbours": [{"atoms": "Si2–Si5", "group": "SiH₃, which leaves", "length_ang": 2.359, "bond_order": 0.88, "charge": 0.27}, {"atoms": "Si2–N1", "group": "NH₂", "length_ang": 1.753, "bond_order": 0.76, "charge": -1.0, "hydrogen_bonds_accepted": 1, "angle_from_the_leaving_atom": 119}, {"atoms": "Si2–N3", "group": "NH₂", "length_ang": 1.754, "bond_order": 0.76, "charge": -1.0, "hydrogen_bonds_accepted": 1, "angle_from_the_leaving_atom": 119}, {"atoms": "Si2–N4", "group": "NH₃", "length_ang": 2.139, "bond_order": 0.35, "charge": -0.77, "hydrogen_bonds_accepted": 0, "angle_from_the_leaving_atom": 89}, {"atoms": "Si2–O6", "group": "OH", "length_ang": 1.762, "bond_order": 0.57, "charge": -0.9, "hydrogen_bonds_accepted": 1, "angle_from_the_leaving_atom": 95}]}, {"point": "saddle 2", "what": "Between the two ends of its descents, Si2–Si5 breaks.", "unstable_mode_per_cm": "145i", "that_mode_mostly_changes": ["Si2–Si5"], "free_energy_at_25_C_kJ_per_mol": {"ωB97M-V": 40.7, "PBE0-D3(BJ)": 40.2, "r²SCAN-D4": 38.2, "LC-ωPBE-D3(BJ)": 53.6, "CCSD(T)": 55.1, "ωB97M-V in C-PCM": 49.9}, "energy_without_thermal_terms_by_ωB97M-V_kJ_per_mol": -15.7, "centre": "Si2", "centre's_charge": 1.77, "centre's_neighbours": [{"atoms": "Si2–Si5", "group": "SiH₃, which leaves", "length_ang": 3.332, "bond_order": 0.17, "charge": -0.28}, {"atoms": "Si2–N1", "group": "NH₃", "length_ang": 1.85, "bond_order": 0.56, "charge": -0.78, "hydrogen_bonds_accepted": 0, "angle_from_the_leaving_atom": 176}, {"atoms": "Si2–N3", "group": "NH₂", "length_ang": 1.717, "bond_order": 0.8, "charge": -1.02, "hydrogen_bonds_accepted": 1, "angle_from_the_leaving_atom": 79}, {"atoms": "Si2–N4", "group": "NH₂", "length_ang": 1.717, "bond_order": 0.8, "charge": -1.02, "hydrogen_bonds_accepted": 1, "angle_from_the_leaving_atom": 84}, {"atoms": "Si2–O6", "group": "OH", "length_ang": 1.644, "bond_order": 0.77, "charge": -0.91, "hydrogen_bonds_accepted": 0, "angle_from_the_leaving_atom": 78}]}, {"point": "intermediate 2", "what": "an intermediate with the bond broken and a new group on the centre", "molecules": "SiH₈N₃O⁺ + SiH₃⁻ + 3 H₂O", "free_energy_at_25_C_kJ_per_mol": {"ωB97M-V": 17.6, "PBE0-D3(BJ)": 16.3, "r²SCAN-D4": 10.4, "LC-ωPBE-D3(BJ)": 29.5, "CCSD(T)": 29.9, "ωB97M-V in C-PCM": 22.4}, "energy_without_thermal_terms_by_ωB97M-V_kJ_per_mol": -27.8, "centre": "Si2", "centre's_charge": 1.83, "centre's_neighbours": [{"atoms": "Si2–Si5", "group": "SiH₃, which leaves", "length_ang": 4.242, "bond_order": 0, "charge": -0.23}, {"atoms": "Si2–N1", "group": "NH₂", "length_ang": 1.684, "bond_order": 0.88, "charge": -1.05, "hydrogen_bonds_accepted": 0, "angle_from_the_leaving_atom": 109}, {"atoms": "Si2–N3", "group": "NH₃", "length_ang": 1.847, "bond_order": 0.53, "charge": -0.8, "hydrogen_bonds_accepted": 0, "angle_from_the_leaving_atom": 65}, {"atoms": "Si2–N4", "group": "NH₂", "length_ang": 1.687, "bond_order": 0.88, "charge": -1.05, "hydrogen_bonds_accepted": 0, "angle_from_the_leaving_atom": 141}, {"atoms": "Si2–O6", "group": "OH", "length_ang": 1.628, "bond_order": 0.78, "charge": -0.92, "hydrogen_bonds_accepted": 1, "angle_from_the_leaving_atom": 41}]}, {"point": "saddle 3", "what": "Between the two ends of its descents, H19 moves from O6 to Si5.", "unstable_mode_per_cm": "1034i", "that_mode_mostly_changes": ["O6–H19", "Si5–H19"], "free_energy_at_25_C_kJ_per_mol": {"ωB97M-V": 27.1, "PBE0-D3(BJ)": 23.0, "r²SCAN-D4": 12.8, "LC-ωPBE-D3(BJ)": 38.3, "CCSD(T)": 39.4, "ωB97M-V in C-PCM": 36.9}, "energy_without_thermal_terms_by_ωB97M-V_kJ_per_mol": -17.9, "centre": "Si2", "centre's_charge": 1.81, "centre's_neighbours": [{"atoms": "Si2–Si5", "group": "SiH₃, which leaves", "length_ang": 4.103, "bond_order": 0, "charge": -0.04}, {"atoms": "Si2–N1", "group": "NH₃", "length_ang": 1.846, "bond_order": 0.53, "charge": -0.8, "hydrogen_bonds_accepted": 0, "angle_from_the_leaving_atom": 95}, {"atoms": "Si2–N3", "group": "NH₂", "length_ang": 1.724, "bond_order": 0.78, "charge": -1.03, "hydrogen_bonds_accepted": 1, "angle_from_the_leaving_atom": 77}, {"atoms": "Si2–N4", "group": "NH₂", "length_ang": 1.7, "bond_order": 0.86, "charge": -1.05, "hydrogen_bonds_accepted": 0, "angle_from_the_leaving_atom": 159}, {"atoms": "Si2–O6", "group": "OH", "length_ang": 1.601, "bond_order": 0.91, "charge": -1.01, "hydrogen_bonds_accepted": 0, "angle_from_the_leaving_atom": 41}], "other_changing_bonds": [{"atoms": "Si5–H19", "length_ang": 1.878, "bond_order": 0.5}, {"atoms": "O6–H19", "length_ang": 1.197, "bond_order": 0.42}]}, {"point": "the products' complex", "molecules": "SiH₉N₃O₂ + SiH₄ + 2 H₂O", "free_energy_at_25_C_kJ_per_mol": {"ωB97M-V": -125.9, "PBE0-D3(BJ)": -105.2, "r²SCAN-D4": -127.5, "LC-ωPBE-D3(BJ)": -120.1, "CCSD(T)": -118.9, "ωB97M-V in C-PCM": -108.4}, "energy_without_thermal_terms_by_ωB97M-V_kJ_per_mol": -178.1, "centre": "Si2", "centre's_charge": 1.76, "centre's_neighbours": [{"atoms": "Si2–Si5", "group": "SiH₄, which leaves", "length_ang": 4.195, "bond_order": 0, "charge": 0.57}, {"atoms": "Si2–N1", "group": "NH₂", "length_ang": 1.729, "bond_order": 0.78, "charge": -1.05, "hydrogen_bonds_accepted": 0}, {"atoms": "Si2–N3", "group": "NH₃", "length_ang": 1.993, "bond_order": 0.41, "charge": -0.76, "hydrogen_bonds_accepted": 0}, {"atoms": "Si2–N4", "group": "NH₃", "length_ang": 2.021, "bond_order": 0.4, "charge": -0.76, "hydrogen_bonds_accepted": 0}, {"atoms": "Si2–O6", "group": "OH", "length_ang": 1.692, "bond_order": 0.67, "charge": -0.93, "hydrogen_bonds_accepted": 0}, {"atoms": "Si2–O9", "group": "O", "length_ang": 1.604, "bond_order": 0.91, "charge": -1.09, "hydrogen_bonds_accepted": 2}], "imaginary_modes_counted_as_real_per_cm": ["75i"]}], "barrier": {"at_25_C_kJ_per_mol": {"ωB97M-V": 73.0, "PBE0-D3(BJ)": 70.2, "r²SCAN-D4": 72.2, "LC-ωPBE-D3(BJ)": 82.4, "CCSD(T)": 81.9, "ωB97M-V in C-PCM": 79.7}, "range_over_the_methods_kJ_per_mol": 12.2, "that_range_as_percent_of_ωB97M-V's_barrier": 17, "by_ωB97M-V_it_runs": "from the separate reactants to saddle 1", "its_parts_by_ωB97M-V_kJ_per_mol": {"energy_in_a_vacuum": 59.3, "the_continuum": -38.9, "zero_point_energy": 7.4, "thermal_enthalpy": -1.6, "minus_T_times_entropy": 46.8}, "the_same_rise_by_the_structures'_B3LYP-D4_kJ_per_mol": 71.5}, "rates": [{"celsius": 25, "barrier_by_ωB97M-V_kJ_per_mol": 73.0, "log10_of_the_rate_per_second_in_pure_water": {"ωB97M-V": 0.0, "PBE0-D3(BJ)": 0.5, "r²SCAN-D4": 0.2, "LC-ωPBE-D3(BJ)": -1.6, "CCSD(T)": -1.6, "ωB97M-V in C-PCM": -1.2}}, {"celsius": 80, "barrier_by_ωB97M-V_kJ_per_mol": 82.2, "log10_of_the_rate_per_second_in_pure_water": {"ωB97M-V": 0.7, "PBE0-D3(BJ)": 1.1, "r²SCAN-D4": 2.0, "LC-ωPBE-D3(BJ)": 0.5, "CCSD(T)": -0.6, "ωB97M-V in C-PCM": -0.3}}, {"celsius": 160, "barrier_by_ωB97M-V_kJ_per_mol": 95.6, "log10_of_the_rate_per_second_in_pure_water": {"ωB97M-V": 1.4, "PBE0-D3(BJ)": 1.8, "r²SCAN-D4": 2.5, "LC-ωPBE-D3(BJ)": 1.8, "CCSD(T)": 0.3, "ωB97M-V in C-PCM": 0.6}}], "another_path": {"mechanism": "associative: the centre takes a new group, and the bond breaks afterwards", "points": ["the reactants' complex", "saddle 1", "intermediate 1", {"point": "saddle 4", "what": "Between the two ends of its descents, H15 moves from O8 to N4 and H23 moves from O7 to O8.", "unstable_mode_per_cm": "852i", "that_mode_mostly_changes": ["O8–H23", "O7–H23"], "free_energy_at_25_C_kJ_per_mol": {"ωB97M-V": 35.2, "PBE0-D3(BJ)": 24.3, "r²SCAN-D4": 15.3, "LC-ωPBE-D3(BJ)": 27.1, "CCSD(T)": 43.5, "ωB97M-V in C-PCM": 43.3}, "energy_without_thermal_terms_by_ωB97M-V_kJ_per_mol": -17.9, "centre": "Si2", "centre's_charge": 1.4, "centre's_neighbours": [{"atoms": "Si2–Si5", "group": "SiH₃, which leaves", "length_ang": 2.357, "bond_order": 0.89, "charge": 0.28}, {"atoms": "Si2–N1", "group": "NH₂", "length_ang": 1.71, "bond_order": 0.87, "charge": -1.03, "hydrogen_bonds_accepted": 0, "angle_from_the_leaving_atom": 126}, {"atoms": "Si2–N3", "group": "NH₃", "length_ang": 2.064, "bond_order": 0.4, "charge": -0.78, "hydrogen_bonds_accepted": 0, "angle_from_the_leaving_atom": 90}, {"atoms": "Si2–N4", "group": "NH₃", "length_ang": 1.866, "bond_order": 0.56, "charge": -0.8, "hydrogen_bonds_accepted": 0, "angle_from_the_leaving_atom": 114}, {"atoms": "Si2–O9", "group": "OH", "length_ang": 1.745, "bond_order": 0.59, "charge": -0.96, "hydrogen_bonds_accepted": 0, "angle_from_the_leaving_atom": 94}], "other_changing_bonds": [{"atoms": "N4–H15", "length_ang": 1.088, "bond_order": 0.69}, {"atoms": "O7–H23", "length_ang": 1.189, "bond_order": 0.46}, {"atoms": "O8–H23", "length_ang": 1.24, "bond_order": 0.41}]}, {"point": "intermediate 3", "what": "an adduct", "molecules": "Si₂H₁₂N₃O⁺ + OH⁻ + 2 H₂O", "free_energy_at_25_C_kJ_per_mol": {"ωB97M-V": -1.0, "PBE0-D3(BJ)": -7.7, "r²SCAN-D4": -17.4, "LC-ωPBE-D3(BJ)": -7.4, "CCSD(T)": 5.0, "ωB97M-V in C-PCM": 5.8}, "energy_without_thermal_terms_by_ωB97M-V_kJ_per_mol": -64.6, "centre": "Si2", "centre's_charge": 1.4, "centre's_neighbours": [{"atoms": "Si2–Si5", "group": "SiH₃, which leaves", "length_ang": 2.365, "bond_order": 0.87, "charge": 0.26}, {"atoms": "Si2–N1", "group": "NH₂", "length_ang": 1.72, "bond_order": 0.82, "charge": -1.04, "hydrogen_bonds_accepted": 0, "angle_from_the_leaving_atom": 120}, {"atoms": "Si2–N3", "group": "NH₃", "length_ang": 2.031, "bond_order": 0.41, "charge": -0.76, "hydrogen_bonds_accepted": 0, "angle_from_the_leaving_atom": 90}, {"atoms": "Si2–N4", "group": "NH₃", "length_ang": 1.985, "bond_order": 0.45, "charge": -0.77, "hydrogen_bonds_accepted": 0, "angle_from_the_leaving_atom": 92}, {"atoms": "Si2–O9", "group": "OH", "length_ang": 1.65, "bond_order": 0.76, "charge": -0.97, "hydrogen_bonds_accepted": 0, "angle_from_the_leaving_atom": 117}]}, {"point": "saddle 5", "what": "Between the two ends of its descents, Si2–O6 forms.", "unstable_mode_per_cm": "112i", "that_mode_mostly_changes": ["Si2–O6"], "free_energy_at_25_C_kJ_per_mol": {"ωB97M-V": 52.0, "PBE0-D3(BJ)": 51.5, "r²SCAN-D4": 40.3, "LC-ωPBE-D3(BJ)": 50.2, "CCSD(T)": 64.1, "ωB97M-V in C-PCM": 56.3}, "energy_without_thermal_terms_by_ωB97M-V_kJ_per_mol": -15.3, "centre": "Si2", "centre's_charge": 1.4, "centre's_neighbours": [{"atoms": "Si2–Si5", "group": "SiH₃, which leaves", "length_ang": 2.358, "bond_order": 0.89, "charge": 0.3}, {"atoms": "Si2–N1", "group": "NH₂", "length_ang": 1.748, "bond_order": 0.77, "charge": -1.06, "hydrogen_bonds_accepted": 0, "angle_from_the_leaving_atom": 107}, {"atoms": "Si2–N3", "group": "NH₃", "length_ang": 2.043, "bond_order": 0.4, "charge": -0.76, "hydrogen_bonds_accepted": 0, "angle_from_the_leaving_atom": 89}, {"atoms": "Si2–N4", "group": "NH₃", "length_ang": 2.011, "bond_order": 0.42, "charge": -0.77, "hydrogen_bonds_accepted": 0, "angle_from_the_leaving_atom": 89}, {"atoms": "Si2–O6", "group": "OH", "length_ang": 2.607, "bond_order": 0.13, "charge": -0.92, "hydrogen_bonds_accepted": 2, "angle_from_the_leaving_atom": 73}, {"atoms": "Si2–O9", "group": "OH", "length_ang": 1.682, "bond_order": 0.7, "charge": -0.94, "hydrogen_bonds_accepted": 0, "angle_from_the_leaving_atom": 151}]}, {"point": "intermediate 4", "what": "an adduct", "molecules": "Si₂H₁₃N₃O₂ + 2 H₂O", "free_energy_at_25_C_kJ_per_mol": {"ωB97M-V": -9.2, "PBE0-D3(BJ)": -8.7, "r²SCAN-D4": -17.1, "LC-ωPBE-D3(BJ)": -11.7, "CCSD(T)": -2.9, "ωB97M-V in C-PCM": 1.4}, "energy_without_thermal_terms_by_ωB97M-V_kJ_per_mol": -82.6, "centre": "Si2", "centre's_charge": 1.45, "centre's_neighbours": [{"atoms": "Si2–Si5", "group": "SiH₃, which leaves", "length_ang": 2.456, "bond_order": 0.78, "charge": 0.16}, {"atoms": "Si2–N1", "group": "NH₂", "length_ang": 1.84, "bond_order": 0.64, "charge": -0.98, "hydrogen_bonds_accepted": 1, "angle_from_the_leaving_atom": 91}, {"atoms": "Si2–N3", "group": "NH₃", "length_ang": 2.02, "bond_order": 0.41, "charge": -0.75, "hydrogen_bonds_accepted": 0, "angle_from_the_leaving_atom": 89}, {"atoms": "Si2–N4", "group": "NH₃", "length_ang": 2.033, "bond_order": 0.4, "charge": -0.75, "hydrogen_bonds_accepted": 0, "angle_from_the_leaving_atom": 90}, {"atoms": "Si2–O6", "group": "OH", "length_ang": 1.771, "bond_order": 0.58, "charge": -0.96, "hydrogen_bonds_accepted": 0, "angle_from_the_leaving_atom": 93}, {"atoms": "Si2–O9", "group": "OH", "length_ang": 1.761, "bond_order": 0.55, "charge": -0.91, "hydrogen_bonds_accepted": 1, "angle_from_the_leaving_atom": 179}]}, {"point": "saddle 6", "what": "Between the two ends of its descents, Si2–Si5 breaks.", "unstable_mode_per_cm": "171i", "that_mode_mostly_changes": ["Si2–Si5"], "free_energy_at_25_C_kJ_per_mol": {"ωB97M-V": 16.4, "PBE0-D3(BJ)": 19.8, "r²SCAN-D4": 12.8, "LC-ωPBE-D3(BJ)": 26.6, "CCSD(T)": 27.8, "ωB97M-V in C-PCM": 26.4}, "energy_without_thermal_terms_by_ωB97M-V_kJ_per_mol": -54.4, "centre": "Si2", "centre's_charge": 1.7, "centre's_neighbours": [{"atoms": "Si2–Si5", "group": "SiH₃, which leaves", "length_ang": 3.086, "bond_order": 0.28, "charge": -0.23}, {"atoms": "Si2–N1", "group": "NH₃", "length_ang": 1.969, "bond_order": 0.44, "charge": -0.76, "hydrogen_bonds_accepted": 0, "angle_from_the_leaving_atom": 87}, {"atoms": "Si2–N3", "group": "NH₂", "length_ang": 1.771, "bond_order": 0.74, "charge": -0.97, "hydrogen_bonds_accepted": 1, "angle_from_the_leaving_atom": 78}, {"atoms": "Si2–N4", "group": "NH₃", "length_ang": 1.97, "bond_order": 0.44, "charge": -0.76, "hydrogen_bonds_accepted": 0, "angle_from_the_leaving_atom": 87}, {"atoms": "Si2–O6", "group": "OH", "length_ang": 1.697, "bond_order": 0.64, "charge": -0.9, "hydrogen_bonds_accepted": 1, "angle_from_the_leaving_atom": 180}, {"atoms": "Si2–O9", "group": "OH", "length_ang": 1.702, "bond_order": 0.67, "charge": -0.94, "hydrogen_bonds_accepted": 0, "angle_from_the_leaving_atom": 82}]}, {"point": "intermediate 5", "what": "an intermediate with the bond broken and a new group on the centre", "molecules": "SiH₁₀N₃O₂⁺ + SiH₃⁻ + 2 H₂O", "free_energy_at_25_C_kJ_per_mol": {"ωB97M-V": -40.0, "PBE0-D3(BJ)": -37.2, "r²SCAN-D4": -47.5, "LC-ωPBE-D3(BJ)": -28.9, "CCSD(T)": -29.7, "ωB97M-V in C-PCM": -31.9}, "energy_without_thermal_terms_by_ωB97M-V_kJ_per_mol": -108.3, "centre": "Si2", "centre's_charge": 1.8, "centre's_neighbours": [{"atoms": "Si2–Si5", "group": "SiH₃, which leaves", "length_ang": 4.441, "bond_order": 0, "charge": -0.3}, {"atoms": "Si2–N1", "group": "NH₂", "length_ang": 1.734, "bond_order": 0.77, "charge": -1.02, "hydrogen_bonds_accepted": 1, "angle_from_the_leaving_atom": 93}, {"atoms": "Si2–N3", "group": "NH₃", "length_ang": 1.969, "bond_order": 0.44, "charge": -0.76, "hydrogen_bonds_accepted": 0, "angle_from_the_leaving_atom": 58}, {"atoms": "Si2–N4", "group": "NH₃", "length_ang": 1.954, "bond_order": 0.46, "charge": -0.77, "hydrogen_bonds_accepted": 0, "angle_from_the_leaving_atom": 121}, {"atoms": "Si2–O6", "group": "OH", "length_ang": 1.668, "bond_order": 0.72, "charge": -0.91, "hydrogen_bonds_accepted": 0, "angle_from_the_leaving_atom": 131}, {"atoms": "Si2–O9", "group": "OH", "length_ang": 1.657, "bond_order": 0.73, "charge": -0.94, "hydrogen_bonds_accepted": 0, "angle_from_the_leaving_atom": 42}]}, {"point": "saddle 7", "what": "Between the two ends of its descents, H20 moves from O6 to Si5.", "unstable_mode_per_cm": "1187i", "that_mode_mostly_changes": ["O6–H20", "Si5–H20"], "free_energy_at_25_C_kJ_per_mol": {"ωB97M-V": -28.1, "PBE0-D3(BJ)": -25.7, "r²SCAN-D4": -45.7, "LC-ωPBE-D3(BJ)": -19.7, "CCSD(T)": -18.2, "ωB97M-V in C-PCM": -19.1}, "energy_without_thermal_terms_by_ωB97M-V_kJ_per_mol": -80.9, "centre": "Si2", "centre's_charge": 1.77, "centre's_neighbours": [{"atoms": "Si2–Si5", "group": "SiH₃, which leaves", "length_ang": 4.288, "bond_order": 0, "charge": -0.01}, {"atoms": "Si2–N1", "group": "NH₂", "length_ang": 1.719, "bond_order": 0.82, "charge": -1.05, "hydrogen_bonds_accepted": 0, "angle_from_the_leaving_atom": 114}, {"atoms": "Si2–N3", "group": "NH₃", "length_ang": 1.989, "bond_order": 0.41, "charge": -0.76, "hydrogen_bonds_accepted": 0, "angle_from_the_leaving_atom": 60}, {"atoms": "Si2–N4", "group": "NH₃", "length_ang": 2.007, "bond_order": 0.41, "charge": -0.76, "hydrogen_bonds_accepted": 0, "angle_from_the_leaving_atom": 124}, {"atoms": "Si2–O6", "group": "OH", "length_ang": 1.634, "bond_order": 0.8, "charge": -1.0, "hydrogen_bonds_accepted": 1, "angle_from_the_leaving_atom": 34}, {"atoms": "Si2–O9", "group": "OH", "length_ang": 1.673, "bond_order": 0.69, "charge": -0.96, "hydrogen_bonds_accepted": 0, "angle_from_the_leaving_atom": 117}], "other_changing_bonds": [{"atoms": "Si5–H20", "length_ang": 1.833, "bond_order": 0.57}, {"atoms": "O6–H20", "length_ang": 1.248, "bond_order": 0.38}], "other_imaginary_modes_counted_as_real_per_cm": ["28i"]}, "the products' complex"], "barrier_at_25_C_kJ_per_mol": {"ωB97M-V": 73.8, "PBE0-D3(BJ)": 76.9, "r²SCAN-D4": 74.3, "LC-ωPBE-D3(BJ)": 79.0, "CCSD(T)": 83.7, "ωB97M-V in C-PCM": 79.7}}, "other_minima": [{"point": "intermediate 6", "what": "an adduct", "molecules": "Si₂H₁₁N₃O + 3 H₂O", "free_energy_at_25_C_kJ_per_mol": {"ωB97M-V": -21.8, "PBE0-D3(BJ)": -25.4, "r²SCAN-D4": -33.9, "LC-ωPBE-D3(BJ)": -28.8, "CCSD(T)": -19.6, "ωB97M-V in C-PCM": -7.3}, "energy_without_thermal_terms_by_ωB97M-V_kJ_per_mol": -76.3, "centre": "Si2", "centre's_charge": 1.39, "centre's_neighbours": [{"atoms": "Si2–Si5", "group": "SiH₃, which leaves", "length_ang": 2.366, "bond_order": 0.86, "charge": 0.26}, {"atoms": "Si2–N1", "group": "NH₂", "length_ang": 1.726, "bond_order": 0.81, "charge": -1.04, "hydrogen_bonds_accepted": 0, "angle_from_the_leaving_atom": 119}, {"atoms": "Si2–N3", "group": "NH₃", "length_ang": 2.052, "bond_order": 0.39, "charge": -0.77, "hydrogen_bonds_accepted": 0, "angle_from_the_leaving_atom": 89}, {"atoms": "Si2–N4", "group": "NH₃", "length_ang": 2.046, "bond_order": 0.4, "charge": -0.76, "hydrogen_bonds_accepted": 0, "angle_from_the_leaving_atom": 91}, {"atoms": "Si2–O6", "group": "O", "length_ang": 1.615, "bond_order": 0.86, "charge": -1.03, "hydrogen_bonds_accepted": 3, "angle_from_the_leaving_atom": 117}]}], "net_reaction": {"about": "That bond's reaction with the neutral reagent, between separate molecules in the continuum with no explicit water, each at 1 mol/L but for water, which is pure. Against eight measured equilibria, ωB97M-V's net reactions are 28 kJ/mol (109%) too favourable for the four in which HF replaces a borate's OH, and 6 (47%) off on average for the rest.", "smiles": "N[Si](N)(N)[SiH3] + O >> N[Si](N)(N)O + [SiH4]", "free_energy_at_25_C_kJ_per_mol": {"ωB97M-V": -127.9, "PBE0-D3(BJ)": -106.2, "r²SCAN-D4": -121.4, "LC-ωPBE-D3(BJ)": -113.8, "CCSD(T)": -122.6, "ωB97M-V in C-PCM": -131.6}, "energy_without_thermal_terms_by_ωB97M-V_kJ_per_mol": -118.9}, "other_saddles_or_held_points": {"about": "These are the structures' own B3LYP-D4 energies, with no thermal terms, above the reactants' complex. None is on the paths above.", "list": [{"between": ["intermediate 6", "intermediate 1"], "is_a_saddle": true, "energy_kJ_per_mol": 26.2, "changing_bonds_ang": ["N–H 1.26", "O–H 1.25", "O–H 1.66"]}, {"between": ["intermediate 6", "intermediate 4"], "is_a_saddle": true, "energy_kJ_per_mol": 50.0, "changing_bonds_ang": ["Si–O 2.50", "O–H 1.85"]}]}, "starts_in_the_search": 8665, "series": ["Si–SiH₃, with H or NH₂ on the centre, in which what changes is the number of NH₂ groups on the centre", "Si(NH₂)₃–SiH₃ with each etchant"], "structures_ang": {"the separate cluster": ["N -1.488 -0.746 0.813", "Si -0.305 0.210 0.003", "N 0.025 1.766 0.665", "N -0.851 0.567 -1.597", "Si 1.698 -1.021 0.151", "H -2.474 -0.488 0.800", "H -1.377 -1.754 0.900", "H -0.626 2.532 0.494", "H 0.435 1.847 1.593", "H -1.258 -0.184 -2.152", "H -0.305 1.189 -2.191", "H 2.717 -0.473 -0.790", "H 1.503 -2.456 -0.203", "H 2.305 -0.989 1.514"], "the reactants' complex": ["N -1.094 -0.956 0.481", "Si 0.638 -0.818 0.478", "N 1.125 -1.765 -0.902", "N 1.012 0.860 0.279", "Si 1.655 -1.502 2.487", "O -2.026 0.353 -1.880", "O 0.322 -0.375 -3.240", "O -2.170 2.931 -0.812", "O -0.831 2.512 1.654", "H -1.475 -1.902 0.423", "H -1.251 0.198 -2.466", "H 2.132 -1.892 -1.020", "H 0.683 -2.683 -0.999", "H 1.932 1.173 0.592", "H 0.820 1.270 -0.638", "H 1.161 -0.717 3.652", "H 3.137 -1.361 2.441", "H 1.344 -2.936 2.741", "H -1.767 -0.119 -1.047", "H -2.109 2.041 -1.230", "H 0.951 0.351 -3.364", "H -1.579 -0.463 1.234", "H -1.350 1.954 2.254", "H -1.750 2.813 0.067", "H -0.162 1.898 1.252", "H 0.650 -0.864 -2.437"], "saddle 1": ["N -0.084 0.384 1.585", "Si 1.085 -0.246 0.516", "N 0.281 -1.663 -0.404", "N 2.234 -0.989 1.560", "Si 2.286 1.022 -1.028", "O -2.922 -0.120 -0.357", "O -0.894 3.348 -0.375", "O -0.664 0.863 -1.093", "O -2.204 -2.460 0.779", "H -0.840 0.968 1.243", "H 0.209 0.643 2.524", "H -0.113 -1.327 -1.290", "H 0.936 -2.427 -0.603", "H 3.157 -1.247 1.217", "H 1.948 -1.598 2.326", "H 1.987 2.468 -0.864", "H 3.759 0.862 -0.829", "H 1.999 0.620 -2.429", "H -2.555 -1.610 0.397", "H -3.493 -0.199 -1.135", "H -0.526 -2.062 0.129", "H -0.778 2.379 -0.674", "H -0.543 0.805 -2.051", "H -2.031 0.273 -0.701", "H 0.004 3.651 -0.181", "H -2.236 -2.338 1.739"], "intermediate 1": ["N 0.402 0.786 1.274", "Si 0.138 0.629 -0.452", "N 0.040 -0.948 -1.214", "N 2.250 0.315 -0.567", "Si 0.379 2.534 -1.823", "O -1.601 0.809 -0.228", "O -2.931 -0.969 1.363", "O -0.519 -1.478 2.723", "O 0.525 -3.069 0.646", "H -0.286 1.370 1.749", "H 1.329 1.035 1.614", "H 0.758 -1.220 -1.884", "H -2.112 0.839 -1.050", "H 2.792 1.107 -0.210", "H 2.574 0.154 -1.525", "H 0.205 3.792 -1.037", "H -0.667 2.562 -2.888", "H 1.695 2.650 -2.517", "H 0.190 -2.660 1.474", "H -0.873 -1.198 -1.591", "H 2.535 -0.505 -0.021", "H -2.462 -0.334 0.761", "H -0.093 -0.710 2.257", "H -1.438 -1.432 2.376", "H -3.194 -1.706 0.791", "H 0.367 -2.351 -0.019"], "saddle 2": ["N -0.312 -0.369 -2.390", "Si -0.954 -0.183 -0.665", "N -0.283 1.321 -0.178", "N -0.189 -1.543 0.053", "Si -2.342 0.217 2.338", "O -2.561 -0.228 -1.011", "O 2.611 -0.929 0.203", "O 2.467 0.106 -2.319", "O 1.647 1.103 1.910", "H -0.762 0.285 -3.042", "H -0.464 -1.310 -2.776", "H 0.364 1.771 -0.830", "H -0.936 2.016 0.182", "H -0.333 -1.656 1.056", "H -0.349 -2.445 -0.402", "H -3.444 -0.340 3.234", "H -1.158 -0.340 3.128", "H -2.308 1.629 2.914", "H 1.687 -1.271 0.112", "H -3.043 -0.140 -0.156", "H 2.630 -0.204 -1.390", "H 2.492 -0.208 0.861", "H 2.667 1.054 -2.310", "H 0.724 -0.186 -2.437", "H 1.232 0.671 2.673", "H 0.918 1.180 1.243"], "intermediate 2": ["N -0.882 -3.171 0.321", "Si -0.958 -1.511 0.055", "N -0.699 -0.546 1.608", "N -2.522 -1.056 -0.384", "Si 2.931 0.117 0.524", "O 0.282 -1.010 -0.873", "O 0.731 2.812 -0.761", "O -0.096 1.028 -2.690", "O -1.152 2.159 1.106", "H -1.607 -3.689 0.812", "H -0.011 -3.691 0.251", "H 0.265 -0.628 1.958", "H -1.319 -0.848 2.369", "H -3.074 -1.626 -1.022", "H -2.821 -0.083 -0.395", "H 3.134 0.118 2.033", "H 4.338 -0.290 0.117", "H 3.092 1.624 0.312", "H 0.476 2.224 -1.514", "H 1.176 -0.699 -0.419", "H 1.551 2.415 -0.413", "H -0.488 2.432 0.420", "H 0.512 0.909 -3.435", "H 0.033 0.232 -2.122", "H -2.016 2.295 0.687", "H -0.876 0.485 1.455"], "saddle 3": ["N 0.969 1.351 0.103", "Si -0.313 1.070 -1.196", "N -1.597 0.228 -0.412", "N -0.790 2.665 -1.542", "Si 0.654 -2.865 -1.846", "O 0.404 0.165 -2.306", "O -0.341 1.993 2.616", "O 1.784 -1.163 1.273", "O -0.803 -0.702 2.130", "H 0.573 1.775 0.968", "H 1.405 0.454 0.409", "H -0.547 1.031 2.656", "H -2.397 0.779 -0.101", "H -1.661 2.830 -2.045", "H -0.100 3.375 -1.783", "H -0.613 -3.634 -1.538", "H 1.279 -3.765 -2.889", "H 1.488 -3.260 -0.637", "H 0.502 -1.016 -2.140", "H 1.729 1.961 -0.220", "H 0.263 2.153 3.357", "H -1.931 -0.615 -0.880", "H 0.883 -1.170 1.672", "H 1.764 -1.876 0.611", "H -1.457 -1.304 2.515", "H -1.146 -0.458 1.226"], "the products' complex": ["N -1.189 1.259 -0.758", "Si 0.036 0.119 -1.190", "N -1.396 -1.161 -1.721", "N 1.410 1.552 -0.814", "Si -1.095 1.031 2.745", "O 0.500 0.076 -2.817", "O 2.537 -0.447 1.615", "O -0.373 -3.021 0.854", "O 0.740 -0.923 -0.194", "H -0.991 2.151 -0.315", "H -2.164 1.003 -0.638", "H -0.981 -2.018 -2.097", "H -2.029 -0.798 -2.440", "H 1.291 2.418 -1.349", "H 1.391 1.810 0.178", "H 0.184 1.565 2.224", "H -1.049 1.039 4.231", "H -1.307 -0.358 2.280", "H -2.219 1.891 2.302", "H 1.286 0.577 -3.072", "H 1.846 -0.619 0.889", "H 2.359 1.216 -0.997", "H 0.054 -2.208 0.418", "H -0.186 -3.754 0.251", "H 3.317 -0.951 1.342", "H -1.972 -1.447 -0.924"], "saddle 4": ["N 1.434 -0.007 0.847", "Si 0.774 0.874 -0.462", "N -1.063 0.610 0.442", "N -0.005 -0.055 -1.881", "Si 0.423 3.204 -0.518", "O -0.231 -1.478 3.159", "O -1.457 -2.204 0.911", "O -0.307 -2.618 -1.183", "O 2.239 0.960 -1.405", "H -0.885 -3.102 -1.790", "H 2.424 -0.234 0.870", "H -1.306 -0.392 0.604", "H -1.841 1.027 -0.077", "H 0.588 -0.011 -2.715", "H -0.135 -1.108 -1.639", "H 1.692 3.916 -0.193", "H -0.623 3.717 0.413", "H 0.028 3.638 -1.890", "H -2.338 -2.604 0.920", "H 0.308 -2.220 3.469", "H -0.929 0.294 -2.157", "H 2.984 1.388 -0.960", "H -0.931 -2.458 -0.124", "H 0.928 -0.375 1.650", "H -0.702 -1.821 2.346", "H -1.068 1.060 1.362"], "intermediate 3": ["N 1.504 -1.585 0.908", "Si 0.881 -0.452 -0.227", "N 1.829 -1.487 -1.696", "N -0.064 0.487 1.244", "Si 2.128 1.483 -0.772", "O -2.789 0.168 -0.295", "O -1.794 2.547 -0.064", "O -2.540 -1.080 1.968", "O -0.507 -0.711 -1.081", "H -2.404 -2.020 1.778", "H 1.386 -1.491 1.913", "H 1.660 -1.072 -2.617", "H 2.845 -1.554 -1.581", "H 0.568 0.790 1.990", "H -0.788 -0.111 1.677", "H 2.205 2.444 0.366", "H 3.529 1.145 -1.156", "H 1.538 2.225 -1.925", "H -2.290 1.667 -0.190", "H -3.503 -0.027 -0.918", "H -0.562 1.328 0.907", "H -1.421 -0.358 -0.770", "H -2.731 -0.652 1.066", "H 2.186 -2.301 0.679", "H -2.338 3.064 0.547", "H 1.472 -2.448 -1.750"], "saddle 5": ["N 1.574 -1.879 1.125", "Si 0.536 -0.690 0.375", "N -0.137 -1.870 -1.150", "N 0.885 0.749 1.735", "Si 1.871 0.491 -1.170", "O -1.010 1.022 -0.839", "O -0.735 3.032 0.728", "O -3.103 -0.375 -0.508", "O -0.925 -0.953 1.165", "H -3.781 0.168 -0.080", "H 2.428 -2.144 0.638", "H -0.651 -2.680 -0.791", "H -0.777 -1.353 -1.761", "H 0.356 1.614 1.533", "H 1.874 1.003 1.816", "H 1.395 0.354 -2.576", "H 1.964 1.946 -0.865", "H 3.287 -0.005 -1.181", "H -0.891 2.267 0.060", "H -0.828 1.241 -1.763", "H 0.591 0.423 2.660", "H -1.751 -0.844 0.650", "H -2.323 0.268 -0.720", "H 1.126 -2.717 1.496", "H -1.588 3.170 1.164", "H 0.614 -2.238 -1.741"], "intermediate 4": ["N 0.875 -0.258 0.918", "Si -0.444 0.564 -0.066", "N -0.270 -0.828 -1.518", "N -0.642 2.017 1.344", "Si 1.216 1.937 -1.244", "O -1.805 1.280 -0.945", "O -1.178 -3.141 0.910", "O 1.557 -2.781 0.226", "O -1.614 -0.436 0.791", "H 2.180 -3.093 0.899", "H 0.569 -0.453 1.874", "H -0.653 -0.497 -2.407", "H 0.698 -1.114 -1.691", "H 0.250 2.332 1.736", "H -1.203 1.670 2.127", "H 1.925 2.928 -0.365", "H 2.332 1.149 -1.868", "H 0.687 2.771 -2.376", "H -0.223 -3.175 0.687", "H -1.548 1.928 -1.614", "H -1.123 2.844 0.981", "H -2.516 -0.268 0.489", "H 1.355 -1.811 0.477", "H 1.734 0.286 1.007", "H -1.375 -2.171 0.900", "H -0.785 -1.679 -1.274"], "saddle 6": ["N -1.845 0.103 -0.388", "Si -0.015 0.743 -0.049", "N 0.518 -0.945 0.011", "N 1.865 1.309 0.109", "Si 0.585 0.146 -3.016", "O -0.340 1.073 1.584", "O 0.365 -2.341 2.440", "O -1.859 -0.737 3.054", "O -0.425 2.269 -0.682", "H -1.419 -0.006 2.564", "H -1.984 -0.187 -1.362", "H 1.491 -1.121 -0.240", "H 0.434 -1.823 1.587", "H 1.918 2.291 0.397", "H 2.367 1.238 -0.782", "H 1.996 -0.427 -3.014", "H -0.169 -1.147 -3.299", "H 0.585 0.708 -4.435", "H 0.266 -3.264 2.163", "H -0.581 1.993 1.764", "H 2.396 0.767 0.799", "H -0.280 2.257 -1.643", "H -1.197 -1.456 2.964", "H -2.112 -0.689 0.207", "H -2.520 0.852 -0.206", "H -0.040 -1.608 -0.528"], "intermediate 5": ["N -0.738 0.914 1.396", "Si -1.212 0.510 -0.223", "N -1.802 -1.261 0.402", "N -0.625 2.264 -0.853", "Si 1.481 -3.019 -0.361", "O -2.765 0.721 -0.793", "O 2.001 0.036 1.340", "O 2.256 2.307 -0.243", "O -0.117 -0.173 -1.262", "H 2.764 2.123 -1.048", "H -1.148 0.413 2.183", "H -2.188 -1.809 -0.374", "H -2.535 -1.217 1.118", "H 0.389 2.381 -0.663", "H -1.113 3.059 -0.426", "H 0.660 -4.066 0.387", "H 1.588 -3.767 -1.685", "H 2.845 -3.411 0.196", "H -2.991 1.556 -1.226", "H 1.059 0.314 1.470", "H -0.602 1.889 1.657", "H -0.738 2.361 -1.867", "H 2.280 1.464 0.272", "H 1.915 -0.770 0.782", "H 0.367 -0.999 -0.969", "H -1.030 -1.819 0.789"], "saddle 7": ["N -2.176 -1.121 1.095", "Si -0.612 -0.574 0.642", "N -0.518 -2.059 -0.678", "N -0.755 0.841 2.059", "Si -0.237 0.269 -3.545", "O -0.315 0.574 -0.482", "O 1.766 2.140 0.017", "O 2.602 0.668 2.162", "O 0.727 -1.240 1.392", "H -2.763 -0.661 1.785", "H -2.672 -1.874 0.628", "H 0.375 -2.035 -1.177", "H -1.253 -2.020 -1.390", "H -1.549 1.465 1.886", "H 0.077 1.438 2.079", "H 0.917 -0.505 -4.147", "H -1.408 -0.393 -4.239", "H -0.143 1.567 -4.318", "H 0.952 1.595 -0.201", "H -0.298 0.395 -1.718", "H 1.434 3.024 0.233", "H -0.870 0.463 3.004", "H 2.392 1.269 1.401", "H 3.510 0.369 2.007", "H 1.397 -0.611 1.744", "H -0.580 -2.982 -0.237"], "intermediate 6": ["N 0.913 1.946 0.829", "Si 0.024 0.494 0.547", "N 1.328 -0.468 1.806", "N -1.238 1.571 -0.650", "Si -1.754 -0.072 2.002", "O 0.347 -0.532 -0.658", "O 1.080 0.475 -2.987", "O 1.891 -2.649 -0.573", "O -1.760 -1.674 -1.786", "H 1.652 2.026 1.521", "H 0.603 2.860 0.513", "H 1.369 -0.097 2.761", "H 1.105 -1.464 1.881", "H -1.965 0.964 -1.040", "H -1.715 2.355 -0.194", "H -1.513 0.430 3.387", "H -3.074 0.474 1.572", "H -1.921 -1.551 2.121", "H -0.958 -1.237 -1.370", "H 2.281 -0.420 1.431", "H -0.728 1.955 -1.453", "H 0.826 0.104 -2.087", "H 1.294 -1.837 -0.604", "H 1.725 -3.111 -1.407", "H 2.000 0.760 -2.886", "H -1.810 -1.301 -2.677"]}, "run_times": ["search by a learned potential (OrbMol-v2) plus a model of solvation (26 atoms): 729 s on 32 vCPUs (AMD EPYC).", "convergence of saddles, with the descents to their ends, by B3LYP-D4 in C-PCM water, in PySCF, 9 runs (26 atoms): 249 to 879 s each on 8 vCPUs (AMD EPYC, Intel Xeon).", "relaxation of the lowest candidates by B3LYP-D4 in C-PCM water, in PySCF, 10 runs (26 atoms): 43 to 388 s each on 8 vCPUs (AMD EPYC, Intel Xeon).", "vibrations by B3LYP-D4 in C-PCM water, in PySCF, 15 runs (26 atoms): 547 to 903 s each on 16 vCPUs (AMD EPYC).", "def2-TZVPD single points in PySCF, in four functionals in SMD water, and in ωB97M-V also in C-PCM and a vacuum, 21 runs (3 to 26 atoms): 18 to 757 s each on 4 vCPUs (AMD EPYC, Intel Xeon).", "search by a learned potential (OrbMol-v2) plus a model of solvation, 3 runs (12 to 14 atoms): 30 to 287 s each on 16 vCPUs (AMD EPYC).", "relaxation of the lowest candidates by B3LYP-D4 in C-PCM water, in PySCF, 5 runs (3 to 14 atoms): 15 to 146 s each on 4 vCPUs (AMD EPYC).", "vibrations by B3LYP-D4 in C-PCM water, in PySCF, 5 runs (3 to 14 atoms): 7 to 235 s each on 4 vCPUs (AMD EPYC, Intel Xeon).", "search by a learned potential (OrbMol-v2) plus a model of solvation, 2 runs (3 to 5 atoms): 10 to 16 s each on 4 vCPUs (AMD EPYC)."]}